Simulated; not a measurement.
{"step": "HCO* → CO* + H*", "face": "tetragonal MoSi₂(112)", "about": "Part of a network of reactions for the thermal atomic layer deposition of MoSi2 on itself. The slab was cut from the crystal at rev-vdW-DF2's lattice (a = 3.215, c = 7.867 Å), and is 8.3 Å thick, with its lowest 57% of atoms held and Si outermost. In rev-vdW-DF2 it had the lowest surface energy of 19 endings of 9 low-index faces that aren't polar, each in its smallest cell, at chemical potentials midway between those of the film's equilibria with its two neighbouring solids. In rev-vdW-DF2's tests of this slab with Cl, CO and an adatom, a finer k-mesh than the energies' moved an energy of adsorption by up to 0.02 eV (1.8%), a wider cell (where the site was the same) by 0.03 eV (2.3%), and more held layers by 0.09 eV (7.4%), where the percentages are of those energies' mean size. Its outer atoms shift off their symmetric places, in patterns that lie within 0.02 eV a cell of one another. The film is taken to be this form of the crystal, though it may grow in another, or be amorphous.", "method": "Plane-wave PAW DFT in our DFT code. rev-vdW-DF2 made the structures and vibrations, from starts that learned potentials proposed, and r²SCAN+rVV10, optB88-vdW and RPBE are single points on those structures. optB88-vdW is close kin to rev-vdW-DF2, so their agreement shows little, and RPBE has no dispersion, so it binds large fragments too weakly. A star marks what is adsorbed. Each fragment is alone in its cell on a clean face, where a film that grows is crowded and rough. Energies are electronic, with no zero-point energy unless they say so. The slab is Mo24Si60, with its lowest 48 atoms held, in a cell of 1.24 nm² by 25 Å, with a dipole correction. Its k-mesh is 2×2 shifted for structures and 3×3 for energies, which are extrapolated from a Gaussian smearing of 0.2 eV. Each energy had a search for lower electronic states. rev-vdW-DF2's also tested for a magnet, and the other methods have spin only where it found one. Wavenumbers are with the slab held still, so by the reduced mass the stretch of a bond to one of its atoms is too low, by up to about half where that atom is much the lighter. Reactants and products are each at their lowest found, and apart, from runs that aren't among those timed here. Atoms count as bonded within 1.22 times the sum of their covalent radii plus 0.1 Å, and hollows of different stacking aren't told apart.", "search": "The learned potential PET-MAD began 18 scans and 40 guesses with the bonds half made, and refined the lowest, which it also tried at 24 other places. Another learned potential climbed from 32 copies of the lowest tops. DFT tried 4 of the lowest paths, and a lower one may exist. Moves between sites and conformers are taken to be faster than the step. One calculator jumped between all these structures, which is the likely cause of any warning on its trajectory's energy.", "known_errors": ["Against 15 barriers of small molecules on Ru, Rh, Ir and NiAl, derived from measurements (three are those of functionals that match molecular beams, one of them RPBE), the mean absolute error was 0.41 eV (46% of the mean size) in rev-vdW-DF2, 0.50 (55%) in r²SCAN+rVV10, 0.35 (39%) in optB88-vdW and 0.16 (18%) in RPBE. On average rev-vdW-DF2 put the 7 from the gas 0.56 eV (77%) too low, the 5 splittings on the surface 0.29 eV (31%) too low and the 3 recombinations 0.28 eV (22%) too high. In rev-vdW-DF2, 29 differences between them of over 0.2 eV (0.87 on average) were 58% off, and 86% had the right sign. So rev-vdW-DF2 missed our pass mark (0.2 eV and 25%, with differences under 50% off and 85% right in sign). RPBE met it. Trends between faces are barely tested. No measured case had a halogen, a precursor or a large ligand, or was on Mo or a silicide.", "A random 162 steps were searched again on PET-MAD alone, about three times as hard and from another seed. In rev-vdW-DF2 its top was over 0.1 eV lower (about 14% of a typical barrier) in 24, and that much higher in 11. Only 10 of the lower ones were converged saddles that lead to the products, and those were at most 0.5 eV lower.", "As a test of the program alone, VASP made r²SCAN+rVV10 single points on the same structures for 1099 steps of smaller fragments without spin. Its barriers differed from our DFT code's by a mean 0.004 eV (0.6% of their mean size), and by at most 0.03."], "outcome": "The top is a saddle that was converged on DFT's forces, with a negative curvature along its mode. DFT relaxations from its two sides gave the structures before and after it. Those could stop at 0.05 eV/Å, so either may be a shelf and no true minimum.", "top_above_the_reactants_eV": {"rev-vdW-DF2": 1.14, "r²SCAN+rVV10": 1.26, "optB88-vdW": 1.13, "RPBE": 0.85, "range": "0.41 eV, 37% of their mean size (0.13 eV without RPBE)"}, "reaction_energy_eV": {"rev-vdW-DF2": 0.17, "r²SCAN+rVV10": 0.29, "optB88-vdW": 0.13, "RPBE": -0.02, "range": "0.31 eV, 203% of their mean size (0.16 eV without RPBE)", "signs": "too near zero to tell"}, "rates": {"about": "By transition-state theory, at kT/h over the highest in free energy of the top and the two sides, with no tunnelling, diffusion or count of equivalent paths. Where two fragments meet, a constant is per site, and is to be multiplied by both coverages. The adsorbate's atoms vibrate harmonically on a rigid slab, with imaginary modes and those under 50 cm⁻¹ raised to that, which understates the entropy of what is loosely bound.", "°C": [200, 300, 400], "forward": {"rev-vdW-DF2_zero_point_change_to_the_top_eV": -0.17, "rev-vdW-DF2_prefactor_over_the_top_at_300_°C_per_s": "1.3e+14", "log10_rate_constant_per_s": {"rev-vdW-DF2": [3.6, 5.6, 6.9], "r²SCAN+rVV10": [2.4, 4.5, 6.1], "optB88-vdW": [3.7, 5.6, 7.0], "RPBE": [6.7, 8.1, 9.1], "range": [4.3, 3.6, 3.0], "range_without_RPBE": [1.3, 1.1, 0.9]}}, "backward": {"rev-vdW-DF2_zero_point_change_to_the_top_eV": -0.08, "rev-vdW-DF2_prefactor_over_the_top_at_300_°C_per_s": "1.1e+13", "log10_rate_constant_per_s": {"rev-vdW-DF2": [3.5, 5.2, 6.4], "r²SCAN+rVV10": [3.6, 5.3, 6.5], "optB88-vdW": [3.2, 5.0, 6.2], "RPBE": [4.6, 6.1, 7.2], "range": [1.4, 1.1, 1.0], "range_without_RPBE": [0.4, 0.3, 0.3]}}}, "in_rev-vdW-DF2": {"apart": {"HCO*": "C to 1 Mo and 2 Si; O to 1 Si", "CO*": "C to 1 Mo", "H*": "H to 1 Si"}, "along_the_path": {"before": {"eV_against_the_top_on_the_structures_mesh": -0.51, "parting_C1–H2_Å": 1.1, "bonded": "C to 1 Si; O to 1 Si"}, "top": {"eV_against_the_top_on_the_structures_mesh": 0.0, "parting_C1–H2_Å": 1.51, "bonded": "C to 1 Si; H to 1 Si"}, "after": {"eV_against_the_top_on_the_structures_mesh": -0.47, "parting_C1–H2_Å": 3.09, "bonded": "C to 1 Si; H to 1 Si"}}, "at_the_top": {"bonds_to_the_slab_Å": {"C1–Si(s)": [2.0], "H2–Si(s)": [1.7]}, "own_bonds_Å": {"C1–O3": 1.17}, "bader_charge_e": -0.76, "bader_charges_e": {"C1": 0.61, "H2": -0.3, "O3": -1.08}, "work_function_eV": {"clean": 4.58, "with_it": 4.73}, "largest_move_of_a_slab_atom_Å": 0.2, "wavenumbers_cm-1": "579i 41 124 257 331 459 709 1269 1865", "structure_Å": "C1 0.00 0.00 1.66; H2 1.49 -0.17 1.51; O3 -0.49 -0.18 2.71; Si(s) -0.26 0.32 -0.30; Si(s) 2.33 -0.40 0.05"}}, "run_times": ["a search for a fragment's poses with the learned potential PET-MAD (87 atoms): 168 s on 16 vCPUs (AMD EPYC).", "a search for a step's saddles with the learned potential PET-MAD (87 atoms): 693 s on 16 vCPUs (AMD EPYC).", "rev-vdW-DF2 search for a saddle and its ends in our DFT code, with the learned potential PET-MAD choosing the steps, 2 runs (87 atoms): 334 to 564 s each on 16 vCPUs (AMD EPYC).", "rev-vdW-DF2 relaxation of a slab in our DFT code (84 atoms): 23 s on 16 vCPUs (AMD EPYC).", "rev-vdW-DF2 single point on a slab in our DFT code, with a search for lower electronic states, 3 runs (84 to 87 atoms): 16 to 186 s each on 16 vCPUs (AMD EPYC).", "r²SCAN+rVV10 single point on a slab in our DFT code, with a search for lower electronic states, 2 runs (84 to 87 atoms): 88 to 92 s each on 16 vCPUs (AMD EPYC).", "optB88-vdW single point on a slab in our DFT code, with a search for lower electronic states, 2 runs (84 to 87 atoms): 29 to 39 s each on 16 vCPUs (AMD EPYC).", "RPBE single point on a slab in our DFT code, with a search for lower electronic states, 2 runs (84 to 87 atoms): 29 to 41 s each on 16 vCPUs (AMD EPYC).", "searches for saddles and their ends with a learned potential, and not DFT (87 atoms): 33 s on one shared H100.", "rev-vdW-DF2 force constants of an adsorbate by finite differences in our DFT code (87 atoms): 204 s on 16 vCPUs (AMD EPYC)."]}